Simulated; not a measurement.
{"series": "Selective deposition: Mo(MeCp)(CO)₂(NO) [dicarbonyl(methylcyclopentadienyl)(nitrosyl)molybdenum], after each inhibitor, on two surfaces. The first is bare TiN(100), and the second is amorphous Al₂O₃ with 7.2 OH per nm²", "what_changes": "the inhibitor", "about": "These values are gathered from the members' own records, and the series may have further members that aren't given here. A pair of members is compared in the methods that have both. The methods disagree on it if two put it in opposite orders, each by more than any stated margin, and it's otherwise too close to tell if one is within that margin. Signs are counted likewise. A percentage is null where the mean size is within the margin. Agreement between methods doesn't show that they're right.", "quantities": [{"quantity": "the inhibitor's binding energy on the first clean surface less that on the second, in eV, which is negative where the first binds it more strongly", "methods_and_checks": ["Plane-wave PAW DFT, on periodic slabs. Learned potentials quenched any glass and proposed the poses and paths, and r²SCAN+rVV10 refined the lowest, so it gives the structures, bond lengths and charges. The other functionals' energies are single points on those structures, with hybrids only where the slab has a gap. A lower pose or path may exist, and only a few sorts of first reaction were searched. This method's transition states missed our check against measurements: r²SCAN+rVV10 put 18 of 19, mostly of small molecules on silicon and metals, lower against the gas than experiments do, and was off by 0.38 eV on average (76% of their mean size, or 3.7 decades in a rate at 250 °C), and rev-vdW-DF2 by 0.30 eV (59%). A second check judged r²SCAN+rVV10's mean errors by pass marks that we fixed beforehand. Its measurements are mostly of small molecules, and its desorptions mostly of weakly bound ones, near 200 K. The 55 free-energy barriers to desorption from metals were 22% off, mostly too high, which passes, but is no better than guessing one value for all (rev-vdW-DF2 was 30% off, mostly too low, and misses). Without Au and Ag r²SCAN+rVV10's error is 32%, which would miss. The 31 on bare oxides and graphite were 18% off, which passes (rev-vdW-DF2 was 29% off, and misses). The 20 prefactors of desorption were 1.5 decades off, mostly too high, which only just passes, but is no better than guessing one value for all. The 16 free-energy barriers to a first reaction on metals were 26% off, mostly too low, which misses (rev-vdW-DF2 was 26% off, mostly too low, and misses). The 14 free-energy barriers to a layer's decomposition on metals were 51% off, mostly too high, which misses, and is no better than guessing one value for all (rev-vdW-DF2 was 50% off, and misses). The worst was four times too high, in a perfect layer that left its fragments no free site, and 3 more layers gave no value. The 10 chances that a precursor reacts at a collision were 4.2 decades off, too high in 8, which misses, and is no better than guessing one value for all (rev-vdW-DF2 was 4.0 decades off, too high in 8, and misses). About half of those references are our estimates from the dose that saturates a face, whereas the calculation is for its best site. The 12 chances that H₂ or CH₄ reacts at a collision with a metal were 1.6 decades off, too high in 12, which passes (rev-vdW-DF2 was 1.0 decades off, too high in 10, and passes). The 43 full layers' densities were 27% off, which misses. On metals the outcome was right for 42 of 43 molecules that react on heating, and 18 of 27 that leave whole, which misses. Another 5 of its slowest cases hadn't ended. No rate was checked for a precursor of Mo, Ru or Hf, on a native oxide, or for any precursor on a layer. These are calculated steps on ideal slabs, and no forecast of whether or where a film grows, even where the methods agree. A rule that we built on such steps called 22 of 50 published cases of selective deposition rightly (44%), where always saying “no selectivity” gets 25."], "members": [{"member": "AcOH [acetic acid]", "note": "Its binding on TiN(100) has these doubts. The program warned of the electronic state or energy of the bound molecule (density in vacuum). Its binding on Al₂O₃ has these doubts. One of the face's protons moved to, or well towards, another atom under the bound molecule. The binding includes that, and no barrier to it was searched for.", "r²SCAN+rVV10": 0.29, "rev-vdW-DF2": 0.28, "optB88-vdW": 0.3}, {"member": "Hacac [acetylacetone (enol)]", "r²SCAN+rVV10": -0.75, "rev-vdW-DF2": -0.43, "optB88-vdW": -0.42}, {"member": "SiMe₂(NMe₂)₂ [bis(dimethylamino)dimethylsilane]", "r²SCAN+rVV10": -0.02, "rev-vdW-DF2": 0.09, "optB88-vdW": 0.17}, {"member": "SiMe₃(NMe₂) [(dimethylamino)trimethylsilane]", "r²SCAN+rVV10": -0.03, "rev-vdW-DF2": 0.06, "optB88-vdW": 0.11}, {"member": "aniline", "r²SCAN+rVV10": 0.1, "rev-vdW-DF2": 0.16, "optB88-vdW": 0.21}], "agreement": {"margin": 0.05, "all methods": {"on_each_member's_sign": {"agree": 3, "disagree": 0, "too_close_to_tell": 2}, "on_each_pair's_order": {"agree": 8, "disagree": 0, "too_close_to_tell": 2}}, "rev-vdW-DF2 against r²SCAN+rVV10": {"on_each_member's_sign": {"agree": 3, "disagree": 0, "too_close_to_tell": 2}, "on_each_pair's_order": {"agree": 9, "disagree": 0, "too_close_to_tell": 1}, "mean_difference": 0.114, "mean_absolute_difference_as_percent_of_the_mean_size": 49.6, "mean_absolute_difference_in_changes_between_members_as_percent_of_their_mean_size": 32.1}, "optB88-vdW against r²SCAN+rVV10": {"on_each_member's_sign": {"agree": 3, "disagree": 0, "too_close_to_tell": 2}, "on_each_pair's_order": {"agree": 8, "disagree": 0, "too_close_to_tell": 2}, "mean_difference": 0.156, "mean_absolute_difference_as_percent_of_the_mean_size": 65.5, "mean_absolute_difference_in_changes_between_members_as_percent_of_their_mean_size": 32.6}}}]}